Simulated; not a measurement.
{"formula": "Gd2UO6", "space_group": "Immm", "property": "electric field gradients and quadrupole couplings", "method": {"name": "r²SCAN", "program": "dft", "known_error": "In our tests on 74 crystals, none a known magnet or with a U, 83 quadrupole couplings lay typically 10% from the measured ones, but small ones can be far off, and in four salts with nearly degenerate d orbitals Fe's Mössbauer splittings were mostly 1.6 to 3 times too large."}, "notes": ["The gradients are for atoms at rest. Vzz is the tensor's principal value of largest size. A coupling is the size of eQVzz/h, for the isotope's tabulated quadrupole moment Q (Stone, IAEA, INDC(NDS)-0833, 2021). A site's number counts its element's sites in the structure's order.", "Spin–orbit coupling is left out, which can move the gradients at and beside Gd and U. In our tests it moved some heavy elements' by next to nothing, and Bi's in Bi₂Se₃ by over half.", "The gradient at Gd is less sure than the known error says: in our tests on three metals, Gd's was 0.4 to 1.6 times the measured one.", "The gradients are those of the magnetic state, whose order, uneven filling of the orbitals or slight distortion can give a site a gradient or an asymmetry that the structure's symmetry forbids. Where it makes a site's atoms differ, the largest is given. An NQR line leaves out the hyperfine field of that order, which would split it.", "The remaining notes are on the crystal's structure and ground state.", "The gap in r²SCAN is typically 20 to 30% too narrow, by our tests.", "r²SCAN can choose the wrong magnetic order, or give one to a crystal that really has none."], "caution": "Some of these results are doubtful; see the notes after them.", "structure": {"cell": {"a": 3.853, "b": 5.389, "c": 11.17}, "sites": [["Gd", "4i", 0, 0, 0.3342], ["U", "2a", 0, 0, 0], ["O", "4h", 0, 0.2706, 0.5], ["O", "8l", 0, 0.2388, 0.1544]], "relaxed_in": "r²SCAN", "starting_structure": "a calculated one, made by putting other elements into a structure from the Materials Project or the Crystallography Open Database and relaxing it with the learned potential PET-OMat"}, "values": {"sites": {"Gd": {"Vzz_1e21_V_per_m2": 2.67, "asymmetry": 0.41, "isotope": "155Gd", "quadrupole_coupling_size_MHz": 81.8, "highest_NQR_line_MHz": 42.0}, "U": {"Vzz_1e21_V_per_m2": null}, "O1": {"Vzz_1e21_V_per_m2": -3.06, "asymmetry": 0.88, "Vzz_axis": "along c", "isotope": "17O", "quadrupole_coupling_size_MHz": 1.89, "highest_NQR_line_MHz": 0.51}, "O2": {"Vzz_1e21_V_per_m2": 2.69, "asymmetry": 0.0, "Vzz_axis": "towards a neighbouring U", "isotope": "17O", "quadrupole_coupling_size_MHz": 1.67, "highest_NQR_line_MHz": 0.5}}}, "ground_state": {"method": "r²SCAN", "program": "dft", "energy_above_hull_meV_per_atom": 0, "magnetic_order": "antiferromagnetic"}, "notes_on_the_results": {"notes": ["In 10²¹ V/m², Vzz comes out as −13.4 (asymmetry 0.75) at U. That isn't given as a value, since the f shell may be partly filled, and this calculation can't be relied on for which of its orbitals are filled.", "By Löwdin's projections, O1's p orbital along the axis of Vzz holds 1.66 electrons, and the two across it 1.57 each on average; O2's p orbital along the axis of Vzz holds 1.55 electrons, and the two across it 1.64 each on average. These counts move charge from anions to cations, so they compare only between sites with like neighbours, and to about 0.03 electron. In our tests an imbalance of under 0.2 electron followed the gradient poorly.", "Where the asymmetry is near 1, Vzz's sign and axis say little."]}, "run_times": {"this_property": ["r²SCAN single point with electric field gradients (9 atoms, 320 k-points, spin-polarised): 3.6 min on 4 vCPUs (Intel Xeon).", "r²SCAN single point (9 atoms, 320 k-points, spin-polarised): 3.0 min on 4 vCPUs (Intel Xeon).", "Together these used 27 vCPU-minutes."]}}